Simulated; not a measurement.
{"formula": "CaC2O4", "space_group": "Pmna", "property": "electronic permittivity and Born charges", "method": {"name": "HSE06 perturbation theory, with the ions held, on the structure from r²SCAN", "program": "dft", "known_error": "In our tests of HSE06 on 19 crystals without moments, the electronic permittivity was typically 2% from the measured one, and at worst 35% too low."}, "notes": ["The indices and the reflectance, at normal incidence, hold well below the gap and above the vibrations, and the polarisability is by Clausius and Mossotti's relation. A single permittivity is a mean over directions, and the single index and the reflectance follow from the mean electronic permittivity. The principal indices are listed lowest first, and the birefringence is their spread.", "Tensors have x along a and y in the plane of a and b, and a Born tensor is that of the atom at its site's listed position, with a row for each direction of the field. An element's sites are numbered in the structure's order.", "The structure's stability wasn't tested in HSE06.", "The remaining notes are on the crystal's structure and ground state.", "The gap in r²SCAN is typically 20 to 30% too narrow, by our tests."], "caution": "The crystal's structure or ground state is in some doubt; see the notes after the results.", "values": {"electronic_permittivity": 2.16, "refractive_index": 1.47, "principal_refractive_indices": [1.405, 1.469, 1.534], "birefringence": 0.129, "reflectance_below_the_gap": 0.036, "electronic_polarisability_Å3_per_formula_unit": 7.28, "electronic_permittivity_tensor": [[1.97, 0, 0], [0, 2.16, 0], [0, 0, 2.35]], "born_charges_e": [{"site": "Ca", "mean": 2.47, "tensor": [[2.24, 0, 0], [0, 2.51, -0.11], [0, -0.23, 2.66]]}, {"site": "C1", "mean": 1.59, "tensor": [[1.37, 0, 0], [0, 0.57, 0.6], [0, 0.68, 2.82]]}, {"site": "C2", "mean": 1.55, "tensor": [[0.35, 0, 0], [0, 2.74, -0.9], [0, -0.67, 1.57]]}, {"site": "O1", "mean": -1.48, "tensor": [[-0.64, 0, 0], [0, -2.72, 0.01], [0, 0.38, -1.08]]}, {"site": "O2", "mean": -1.28, "tensor": [[-0.52, 0, 0], [0, -1.76, 0.9], [0, 0.46, -1.56]]}, {"site": "O3", "mean": -1.42, "tensor": [[-1.4, -0.11, 0.28], [-0.17, -0.67, 0.37], [0.59, 0.4, -2.21]]}]}, "structure": {"cell": {"a": 7.375, "b": 6.198, "c": 9.56}, "sites": [["Ca", "4h", 0, 0.0911, 0.1797], ["C", "4e", 0.3943, 0, 0], ["C", "4h", 0, 0.4335, 0.9307], ["O", "4h", 0, 0.2311, 0.9459], ["O", "4h", 0, 0.4667, 0.182], ["O", "8i", 0.1815, 0.0502, 0.3872]], "relaxed_in": "r²SCAN", "starting_structure": "a calculated one from the Materials Project"}, "ground_state": {"method": "r²SCAN", "program": "dft", "energy_above_hull_meV_per_atom": 70, "magnetic_order": "none"}, "notes_on_the_results": {"notes": ["The remaining notes are on the crystal's structure and ground state.", "The crystal's relaxation began in space group P2/m with 28 atoms in the primitive cell, and ended within 0.03 Å of the higher symmetry of space group Pmna.", "Learned potentials relaxed some other structures of this formula and put them higher, and DFT didn't calculate them, so one may still be lower."]}, "run_times": {"this_property": ["HSE06 single point (28 atoms, 8 k-points): 11 s on 16 vCPUs (AMD EPYC).", "HSE06 DFPT permittivity and Born charges with their ground state (28 atoms, 8 k-points): 8.6 min on 16 vCPUs (AMD EPYC).", "Together these used 2.3 vCPU-hours."]}}